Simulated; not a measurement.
{"formula": "MgZn2Ti3O8", "space_group": "C2/m", "property": "refractive index and optical absorption", "method": {"name": "r²SCAN+U by independent particles, moved to HSE06's gap, without excitons, local fields, phonons or spin–orbit coupling", "program": "dft", "known_error": "We have no test on magnets, and in our tests on 54 other crystals with direct gaps over 1.2 eV, it missed the refractive index measured below the gap by 3% on average."}, "notes": ["In a magnet one shift for all transitions is crude, and those within an ion's own shell, which colour many such crystals, are missing.", "HSE06 can hold up moments and open a false gap in a compound that is really a metal, as many with one d electron or a mixed valence are.", "The onsets share the error of HSE06's gap. In our tests on seven magnetic oxides of Ti or V, HSE06's gap was 0.9 to 2.2 eV wider than the measured one.", "The remaining notes are on the crystal's structure and ground state.", "r²SCAN+U can choose the wrong magnetic order, or give one to a crystal that really has none.", "A U can give moments to a compound with one d electron that really has none, as it does the metal SrVO₃, and VO₂, whose ions really pair.", "With a U, an order of the d orbitals can distort a crystal far more than it really does."], "caution": "The crystal's structure or ground state is in some doubt; see the notes after the results.", "values": {"refractive_index_at_long_wavelengths": 2.28, "electronic_permittivity": 5.21, "refractive_index_at_589_nm": 2.42, "refractive_index_at_589_nm_by_polarisation": {"along b": 2.59, "at 18° from a": 2.7, "at 16° from c": 2.03}, "birefringence_at_long_wavelengths": 0.363, "birefringence_at_589_nm": 0.667, "abbe_number": null, "onset_of_direct_absorption_at_1_per_μm_eV": 1.76, "onset_above_band_gap_eV": 0.2, "onset_of_direct_absorption_at_10_per_μm_eV": 1.83, "direct_absorption_at_589_nm_per_μm": 39, "efficiency_of_an_ideal_solar_cell_0.5_μm_thick_by_direct_absorption_percent": 23.4}, "structure": {"cell": {"a": 10.315, "b": 6.004, "c": 5.97, "beta": 124.6}, "sites": [["Mg", "2a", 0, 0, 0], ["Zn", "4i", 0.3775, 0, 0.1325], ["Ti", "2c", 0, 0, 0.5], ["Ti", "4f", 0.25, 0.25, 0.5], ["O", "4i", 0.2374, 0, 0.7284], ["O", "4i", 0.2444, 0, 0.2756], ["O", "8j", 0.0066, 0.2275, 0.2668]], "relaxed_in": "r²SCAN+U (U = 1.4 eV on Ti)", "starting_structure": "a calculated one from the Materials Project"}, "ground_state": {"method": "r²SCAN+U", "program": "dft", "energy_above_hull_meV_per_atom": 32, "magnetic_order": "antiferromagnetic"}, "notes_on_the_results": {"notes": ["Every transition is moved up by 0.81 eV, which makes the least direct gap 1.76 eV, as in HSE06. The band gap in HSE06 is 1.56 eV, and without phonons nothing is absorbed between the two.", "The transition across r²SCAN+U's least direct gap is forbidden or nearly so: its Kane energy 2|p|²/m is under 0.01 eV. No transition at that point up to 3.0 eV higher has a mean Kane energy of 1 eV. But absorption is strong just above that gap, so the transition across the least direct gap doesn't describe the edge.", "The polarisations' onsets lie close together: their spread, from where one reaches 1 per μm to where all do, is 0.07 eV.", "Up to 9 eV, the mean ε₂, smoothed by 0.1 eV, has peaks of 6.6 at 2.1 eV, 0.42 at 3.7 eV and 4.6 at 5.8 eV.", "Light of 589 nm lies above the direct gap, so the index there is the real part of a complex one, which we haven't tested and which can change fast with the wavelength. The mean index doesn't rise from 656 nm to 486, where it is 2.99 and 1.46, so it has no Abbe number.", "Sunlight (AM1.5G) offers 26.9 mA/cm² above the band gap of 1.56 eV, of which a film 500 nm thick on a mirror, with no reflection at its front, absorbs 20.2 by direct transitions. With only the radiative loss of a perfect absorber with that gap, a film's efficiency would be 23.4%.", "The remaining notes are on the crystal's structure and ground state.", "The crystal's relaxation began in space group R-3m with 14 atoms in the primitive cell, and didn't keep that symmetry.", "Learned potentials relaxed some other structures of this formula and put them higher, and DFT didn't calculate them, so one may still be lower."]}, "run_times": {"this_property": ["HSE06 single point with band energies (28 atoms, 24 k-points, bands at 4 k-points, spin-polarised): 1.8 min on 16 vCPUs (AMD EPYC).", "r²SCAN+U single point with independent-particle optics, 2 runs (28 atoms, 126 k-points, spin-polarised): 74 s (1 k-point for the optics, 65 empty bands) and 35 min (102 empty bands, k·p interpolation between the k-points) on 16 vCPUs (AMD EPYC).", "Together these used 10 vCPU-hours."]}}